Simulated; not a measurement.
{"what": "The least recoil energy that knocks HfF off a surface, as in sputtering and in the ion step of plasma atomic layer etching", "surface": "hydroxylated monoclinic HfO₂(-111), with 2.3 terminal OH and 2.3 bridging OH per nm², then modified (OH replaced by F: 4 in the cell, or 3.1 per nm²)", "kick": "It's given to the group HfF, led by its Hf, with ligands that it shared with its neighbours, along the outward normal. All its atoms get the same velocity, whereas a real collision usually hits one. Of a recoil of the Hf alone, only 90% would be the motion of the group as a whole, so its threshold could be quite different.", "series": "Other records change the material, its ending, the modifier, its coverage, the kicked atoms or the angle.", "method": "Born–Oppenheimer molecular dynamics in plane-wave PAW DFT, with r²SCAN in VASP, a cutoff of 400 eV and no dipole correction. It has Γ alone, Gaussian smearing of 0.08 eV, whose free energy it follows, and the PAW files F, H, Hf_pv and O.", "search": "The kicked atoms are given one common velocity, and the rest start still, at 0 K. Velocity Verlet moves them on VASP's forces, with no thermostat and a time step that keeps each move under about 0.1 Å. As bonds stretch, the electrons are solved again from spin-polarised starts, and a lower state is taken. A trial near the threshold then goes back to about where that state became the lower. The energy that it still gains is added to the outward motion of the kicked atoms and their ligands. A trial ends once the leading atom has turned back, or has come clear, with whatever it carries, by 2.5 Å more than the covalent radii's sum and at least 4 Å, or by 0.8 Å less once it's over the whole slab and pulled by under 0.2 eV/Å. One that does neither in 1.6 ps or 700 steps, or that nears the slab's next image, counts as not leaving. One that is clear counts as leaving if it has energy to spare. That is its kinetic energy along the normal, less the binding that remains and the numerical drift of the total energy, of which a hot molecule, or one with atoms that weren't kicked, is charged only its rise's share. The binding comes from the slab and the fragment calculated apart, each neutral and as it stands. Kicks are tried until one that takes it off and one that doesn't lie within 6%. That assumes that a stronger kick never does less, which can fail where the atom runs into others or can take them with it. Where that seemed likely, a weaker kick was tried too.", "limits": "This is one site and one direction, and counts only the first flight. What leaves is taken to be neutral, and the electrons stay in their lowest state that was found. Their total spin is free to change, which a real flight may be too quick for, and would then cost more. There are no vibrations, which would spread the threshold, and no spin–orbit coupling, which would lower it for a heavy open-shell atom. It isn't the ion energy at which sputtering begins, since an ion passes on only part of its energy, and that has to be turned outwards.", "check_against_measurements": "Three thresholds in r²SCAN were checked against electron-beam damage. A threshold's largest part is the energy to free an atom, which was checked by 24 elements' cohesive energies, without zero-point or spin–orbit terms. In r²SCAN those are a mean of 0.36 eV (6%) off, and the differences between elements 0.51 eV (25%), of which 94% have the right sign. The three thresholds meet the marks that were set beforehand, and those differences miss theirs, of 20%. Neither check has a surface of this sort, so it's unchecked.", "slab": "Hf₃₆F₄H₈O₇₄, over 131 Å². The slab was cut from the bulk crystal, with 3 trilayers, of which the lowest is held. Water was split on it, at places that were sought with the learned potential PET-MAD and ranked in r²SCAN+rVV10. Its back has the same ending, which is held too. Of the surface before its modification: A terminal OH can lean over to bridge two Hf at almost no change of energy, so an adsorbate can move it. On the like face of ZrO₂ every OH is bridging. The modified layer is the lowest, in r²SCAN+rVV10 in our DFT code, of those that learned potentials proposed after 5,264 trial structures. A plasma leaves a layer that is less ordered, and often thicker. Its lattice is r²SCAN+rVV10's, from our DFT code. Its free atoms were relaxed in r²SCAN in VASP, to a largest force of 0.03 eV/Å.", "threshold_in_r²SCAN": {"eV": 21.4, "between_eV": [21.23, 22.49], "found": "where the spare energy vanishes, by interpolation", "the_Hf_leaves_just_above_it_as": "HfFO₂"}, "doubts": ["Some of these results are doubtful; see the notes after them."], "the_kicked_atoms": {"about": "In r²SCAN, before the kick. Bonds are judged by distance, up to 1.25 times the covalent radii's sum, but none is counted between a compound's cations, and only one for an H on a non-metal. Bader's charges scatter by about 0.1 e between like atoms.", "kicked_mass_Da": 197.5, "depth_of_the_Hf_under_the_highest_atom_Å": 2.66, "bonds_to_the_rest_Å": {"Hf–O": [2.08, 2.1, 2.13, 2.14, 2.21, 2.22], "F–Hf": [2.18]}, "bonds_within_the_group_Å": {"Hf–F": [2.04]}, "in_the_way": "Going straight, a kicked Hf would pass 1.82 Å from O 111. They're 2.10 Å apart at rest, and their covalent radii sum to 2.41. That atom is carried off too.", "Bader_charges_e": {"the_kicked_Hf": 2.65, "the_whole_group": 1.91, "mean_of_the_atoms_that_hold_it": {"Hf": 2.7, "O": -1.33}}, "the_slab's_gap_on_these_k_points_eV": 4.91}, "frozen_removal_energy": {"about": "The energy to take the kicked atoms far away with every atom frozen, theirs and the slab's, as single points on the r²SCAN structure. The slab and the free atoms are each neutral, and each the lowest that a few starting spins led to. The other methods start from r²SCAN's electronic states, and only rVV10 has long-range dispersion. Nothing relaxes, so it's more than a desorption energy.", "eV": {"r²SCAN": 21.06, "r²SCAN+rVV10": 21.5, "PBEsol": 20.75, "RPBE": 18.16, "HSE06": 21.04}, "the_methods": "agree that it costs energy", "spread_eV": 3.33, "spread_%_of_r²SCAN's": 15.8, "moments_in_r²SCAN_μB": {"free HfF": 1, "the slab that is left": 3.0}}, "trials_in_r²SCAN": [{"kick_eV": 21.23, "outcome": "HfFO₂ comes clear, but would fall back", "after_fs": 286, "steps_calculated": 191, "highest_rise_of_the_group's_centre_Å": 6.26, "binding_that_remains_eV": 1.92, "spare_eV": -0.34, "gained_by_changes_of_spin_state_eV": 0.01, "drift_of_the_total_energy_%_of_the_kick": 3.5}, {"kick_eV": 22.49, "outcome": "HfFO₂ leaves", "after_fs": 261, "steps_calculated": 174, "highest_rise_of_the_group's_centre_Å": 6.53, "kinetic_energy_along_the_normal_eV": 3.22, "binding_that_remains_eV": 1.29, "spare_eV": 1.66, "gained_by_changes_of_spin_state_eV": 0.03, "drift_of_the_total_energy_%_of_the_kick": 3.0}, {"kick_eV": 29.79, "outcome": "HfFO₂ leaves", "after_fs": 169, "steps_calculated": 113, "highest_rise_of_the_group's_centre_Å": 6.35, "kinetic_energy_along_the_normal_eV": 10.8, "binding_that_remains_eV": 1.19, "spare_eV": 9.28, "gained_by_changes_of_spin_state_eV": 0.03, "drift_of_the_total_energy_%_of_the_kick": 1.8}], "the_slowest_flight_that_left": {"about": "In r²SCAN, after the kick of 22.49 eV. The rise, the kinetic energy and the pull are along the normal, for the centre of mass of the kicked atoms with any ligands that hung on them, less any that have broken away. Their moment is that within the PAW spheres, which hold only part of it.", "columns": ["fs", "rise_Å", "kinetic_energy_eV", "the_cell's_potential_energy_eV", "pull_back_eV_per_Å", "moment_μB"], "rows": [[11.8, 0.54, 20.35, 1.96, 6.16, 0.0], [23.8, 1.06, 17.1, 4.16, 6.2, 0.0], [35.8, 1.53, 14.31, 6.06, 5.68, 0.0], [49.3, 2.01, 11.83, 7.86, 4.49, 0.0], [65.8, 2.54, 9.95, 10.16, 2.71, 0.0], [82.3, 3.04, 8.56, 11.38, 3.2, 0.0], [100.3, 3.53, 6.82, 11.61, 3.74, 0.0], [121.3, 4.03, 4.91, 12.31, 3.66, 0.0], [145.3, 4.52, 3.59, 13.5, 1.93, 0.0], [173.8, 5.02, 3.04, 15.02, -0.4, 0.0], [200.8, 5.51, 3.51, 15.67, 0.39, 0.0], [229.3, 6.02, 3.07, 15.65, 0.26, 0.0], [259.3, 6.51, 2.35, 16.1, 1.1, 0.03]], "hardest_pull_eV_per_Å": 6.44, "at_a_rise_of_Å": 0.87, "as_HfFO₂_comes_clear": {"angle_from_the_normal_deg": 13, "kinetic_energy_of_its_sideways_motion_eV": 0.17, "kinetic_energy_of_its_rotation_and_vibration_eV": 0.54, "kinetic_energy_of_the_slab_eV": 3.19, "largest_move_of_an_atom_of_the_slab_Å": 2.18}}, "tests_of_the_method": {"The frozen removal energy in r²SCAN on a shifted 2×2 mesh": {"eV": 21.06, "difference_eV": 0.0, "difference_%": 0.0}}, "structure": {"about": "In Å, with atoms counted from 0.", "cell": [[11.87, 0.0, 0.0], [-4.945, 11.033, 0.0], [0.0, 0.0, 25.2]], "symbols": ["H", "H", "H", "O", "O", "O", "H", "H", "H", "O", "O", "O", "O", "O", "O", "O", "O", "O", "Hf", "Hf", "Hf", "O", "O", "O", "Hf", "Hf", "Hf", "Hf", "Hf", "Hf", "O", "O", "O", "Hf", "Hf", "Hf", "O", "O", "O", "O", "O", "O", "O", "O", "O", "O", "O", "O", "O", "O", "O", "O", "O", "O", "Hf", "Hf", "Hf", "Hf", "Hf", "Hf", "O", "O", "O", "Hf", "Hf", "Hf", "O", "O", "O", "Hf", "Hf", "Hf", "O", "O", "O", "O", "O", "O", "O", "O", "O", "O", "O", "O", "O", "O", "O", "O", "O", "O", "Hf", "Hf", "Hf", "O", "O", "O", "Hf", "Hf", "Hf", "Hf", "Hf", "Hf", "O", "O", "O", "Hf", "Hf", "Hf", "O", "O", "O", "O", "O", "O", "O", "O", "F", "F", "F", "F", "H", "H"], "positions": [[0.148, 4.439, 2.0], [6.411, 8.122, 2.001], [5.751, 0.775, 2.004], [0.933, 4.409, 2.553], [7.196, 8.091, 2.554], [6.536, 0.742, 2.556], [1.708, 5.995, 2.787], [-3.897, 9.674, 2.787], [7.313, 2.317, 2.789], [2.221, 6.74, 3.193], [-3.384, 10.418, 3.194], [7.827, 3.063, 3.194], [-0.62, 7.793, 3.717], [10.59, 0.437, 3.717], [4.985, 4.115, 3.717], [4.84, 7.878, 3.891], [4.18, 0.523, 3.891], [-1.425, 4.201, 3.891], [9.5, 2.307, 4.263], [-1.71, 9.662, 4.263], [3.895, 5.984, 4.263], [2.403, 9.348, 4.307], [8.008, 5.67, 4.308], [1.743, 1.992, 4.309], [-1.849, 6.241, 4.467], [4.416, 9.918, 4.467], [3.756, 2.563, 4.468], [0.655, 3.841, 4.484], [6.92, 7.519, 4.484], [6.26, 0.164, 4.485], [-2.957, 8.05, 4.527], [8.253, 0.694, 4.528], [2.648, 4.372, 4.528], [1.168, 7.764, 4.787], [0.508, 0.409, 4.787], [6.774, 4.087, 4.787], [0.213, 5.793, 5.187], [6.478, 9.47, 5.187], [5.817, 2.116, 5.188], [-0.556, 2.245, 5.378], [5.71, 5.923, 5.378], [0.104, 9.6, 5.378], [2.897, 6.879, 5.728], [-2.708, 10.556, 5.728], [8.502, 3.201, 5.728], [-1.892, 6.47, 6.438], [4.371, 10.136, 6.429], [3.712, 2.773, 6.419], [6.619, 0.146, 6.789], [7.283, 7.517, 6.828], [1.009, 3.858, 6.78], [0.866, 7.659, 6.944], [6.469, 3.99, 6.942], [0.189, 0.291, 6.934], [-0.13, 5.662, 7.27], [5.504, 1.974, 7.284], [6.156, 9.341, 7.289], [5.985, 5.97, 7.611], [-0.274, 2.291, 7.532], [0.377, 9.644, 7.572], [4.224, 0.409, 7.543], [4.885, 7.768, 7.554], [-1.394, 4.089, 7.534], [-2.688, 10.859, 7.73], [2.935, 7.214, 7.741], [8.51, 3.494, 7.748], [9.644, 1.675, 7.736], [-1.588, 9.023, 7.712], [4.009, 5.374, 7.717], [-2.848, 7.463, 8.014], [8.358, 0.117, 7.979], [2.771, 3.78, 7.933], [8.039, 5.466, 8.346], [2.412, 9.167, 8.348], [1.754, 1.797, 8.281], [1.632, 5.659, 8.519], [7.232, 1.962, 8.482], [-3.97, 9.32, 8.549], [-1.06, 6.582, 8.879], [5.159, 10.247, 8.847], [4.536, 2.978, 8.814], [5.991, 6.267, 9.632], [0.366, 9.947, 9.598], [-0.211, 2.734, 9.538], [-2.327, 10.931, 9.824], [8.809, 3.519, 9.908], [3.254, 7.257, 9.912], [-3.209, 7.347, 10.091], [3.074, 11.072, 10.056], [2.39, 3.645, 9.992], [2.114, 9.077, 10.488], [7.734, 5.368, 10.462], [1.508, 1.698, 10.441], [0.14, 5.068, 11.091], [6.383, 8.835, 11.161], [5.578, 1.379, 10.78], [-3.563, 9.377, 10.719], [7.563, 1.94, 10.794], [2.031, 5.638, 10.569], [-1.08, 6.863, 10.829], [5.161, 10.619, 10.784], [4.483, 3.224, 10.772], [0.95, 7.439, 10.943], [6.494, 3.774, 10.953], [0.204, 0.151, 10.606], [-1.25, 3.465, 11.033], [-0.676, 10.836, 11.114], [4.977, 7.243, 11.273], [-1.515, 8.811, 11.256], [3.884, 5.182, 11.344], [9.697, 1.585, 11.355], [-2.315, 5.311, 11.504], [3.913, 9.12, 11.458], [3.266, 1.729, 11.51], [1.048, 10.05, 12.111], [0.386, 2.55, 12.081], [4.547, 7.116, 13.127], [7.398, 1.477, 12.688], [6.793, 6.3, 12.02], [-2.889, 10.514, 12.315], [0.271, 1.927, 12.81], [1.565, 10.713, 12.608]], "held_atoms": [0, 1, 2, 3, 4, 5, 6, 7, 8, 9, 10, 11, 12, 13, 14, 15, 16, 17, 18, 19, 20, 21, 22, 23, 24, 25, 26, 27, 28, 29, 30, 31, 32, 33, 34, 35, 36, 37, 38, 39, 40, 41, 42, 43, 44], "kicked_atoms": [91, 118], "direction_of_the_kick": [0, 0, 1], "moves_of_over_0.2_Å_by_the_end_of_the_trial_at_22.49_eV": {"O 61": [-0.11, 0.04, -0.26], "O 81": [-0.26, 0.0, -0.14], "O 85": [0.16, -0.07, 0.33], "O 87": [0.06, 0.19, 0.09], "O 89": [-0.08, 0.11, 0.2], "Hf 91": [-0.07, -0.48, 6.66], "O 93": [-0.57, 0.03, 0.17], "O 95": [0.57, 1.5, 0.24], "Hf 97": [0.25, 0.03, 0.18], "Hf 98": [-0.19, 0.16, 0.03], "Hf 99": [-0.19, 0.17, -0.01], "Hf 101": [-0.09, 0.26, 0.13], "O 102": [-0.21, 0.08, 0.05], "O 103": [-0.58, 0.91, 5.83], "O 104": [-0.13, 0.0, -0.16], "Hf 105": [0.11, -0.3, 0.1], "Hf 106": [-0.15, -0.25, 0.16], "Hf 107": [0.24, -0.27, -0.21], "O 108": [-0.28, 0.13, 0.45], "O 109": [-0.09, 0.3, 0.04], "O 110": [0.07, -0.25, 0.32], "O 111": [-1.38, -0.02, 3.93], "O 112": [0.03, -0.3, 0.04], "O 113": [0.28, 0.02, -0.07], "O 115": [0.19, -0.25, 0.13], "F 116": [1.54, -1.31, -0.8], "F 117": [-0.19, 0.21, 0.16], "F 118": [2.01, -3.09, 5.33], "F 119": [-0.15, 0.48, -0.19], "H 120": [0.21, -0.33, 0.06]}}, "notes_on_the_results": {"doubts": ["At 21.23 eV, HfFO₂ came clear with no moment, though it has an odd number of electrons when neutral. So it's probably an ion there, and the binding that remains, 1.92 eV (9% of the kick), includes the cost of making it neutral. As an ion, it may leave after a weaker kick."]}, "run_times": ["r²SCAN relaxation in VASP (122 atoms): 883 s on 32 vCPUs (AMD EPYC).", "single point in VASP (r²SCAN), 7 runs (118 to 122 atoms): 145 to 1,850 s each on 32 vCPUs (AMD EPYC, Intel Xeon).", "single points of a free atom or molecule in VASP, in several spin states (r²SCAN), 4 runs (2 to 4 atoms): 122 to 365 s each on 16 vCPUs (AMD EPYC, Intel Xeon).", "a leg of a r²SCAN trajectory in VASP, 11 runs (122 atoms): 1,990 to 5,012 s each on 32 vCPUs (AMD EPYC, Intel Xeon).", "single points in VASP (r²SCAN, r²SCAN+rVV10, PBEsol, RPBE), 2 runs (120 to 122 atoms): 297 to 877 s each on 32 vCPUs (AMD EPYC).", "single points of a free atom or molecule in VASP, in several spin states (r²SCAN, r²SCAN+rVV10, PBEsol, RPBE) (2 atoms): 166 s on 16 vCPUs (AMD EPYC).", "r²SCAN single point in VASP, with Bader's charges by critic2 (122 atoms): 197 s on 32 vCPUs (Intel Xeon).", "single points in VASP (r²SCAN, HSE06), 2 runs (120 to 122 atoms): 868 to 2,844 s each on 32 vCPUs (Intel Xeon).", "single points of a free atom or molecule in VASP, in several spin states (r²SCAN, HSE06) (2 atoms): 199 s on 16 vCPUs (Intel Xeon)."]}